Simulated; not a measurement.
{"formula": "CuCoBrCl3", "space_group": "P1", "property": "orbital make-up of the electronic states", "method": {"name": "r²SCAN+U+rVV10 (U = 2.3 eV on Co), with Löwdin's projections of the states", "program": "our DFT code", "known_error": "In our tests on eleven compounds of Cr to Ni, VASP's U, which acts on other orbitals than our DFT code's, gave the d states 1 to 9 points more of the valence edge, in one made the lowest empty state another band's, and moved the d states' centre up by up to 0.4 eV and the anion's p down by up to 0.6 in the five where those were compared, while another choice of orbitals often changes a share by 10 to 60% of itself."}, "notes": ["Our DFT code projects the states on free atoms' orbitals, made orthogonal by Löwdin's method, and our own script averages over energy, so counts and shares are approximate.", "A shell's centre is the mean energy of the middle 80% of its filled states, over all its element's atoms, and its marks are the means around their 10% and 90% points. Its count includes its share of the bonds, so a formally empty shell has one too.", "Energies are from the valence-band top, and states are counted down to −12 eV, or −17 for Br 4p and Cl 3p. A shell may have gaps between its marks, so its centre is a mean and needn't be a level. Weight in a distant band can pull a mark far out, and the centre too.", "The U lowers the filled states of the shell that it acts on and raises the empty ones, so these figures depend on its size.", "The shares of the highest filled and the lowest empty state are means over any states that are degenerate with them. Those within 0.3 eV can differ, since a flatter band nearby can outweigh that state.", "The rest of the states lies in shells that aren't named, such as most elements' outer s, or in no orbital, as between the atoms. Most metals' empty p shells aren't projected on, so their neighbours' counts and shares take in part of that weight.", "These states are calculated without spin–orbit coupling, which would split Br 4p.", "The remaining notes are on the crystal's structure and ground state.", "r²SCAN binds monovalent Cu in halides too weakly against divalent Cu and the metal, by 0.3 to 0.5 eV for each Cu atom in our tests against measurement. So it makes the real CuCl, CuBr and CuI unstable, and halides with less Cu too stable.", "r²SCAN+U+rVV10 can choose the wrong magnetic order, or give one to a crystal that really has none."], "caution": "The crystal's structure or ground state is in some doubt; see the notes after the results.", "values": {"filled_shells": {"Cu 3d": {"electrons_per_atom": 9.4, "centre_eV": -2.02, "lower_mark_eV": -3.8, "upper_mark_eV": -0.5}, "Co 3d": {"electrons_per_atom": 7.2, "centre_eV": -3.28, "lower_mark_eV": -5.1, "upper_mark_eV": -0.9}, "Br 4p": {"electrons_per_atom": 5.5, "centre_eV": -1.73, "lower_mark_eV": -4.0, "upper_mark_eV": -0.3}, "Cl 3p": {"electrons_per_atom": 5.5, "centre_eV": -2.39, "lower_mark_eV": -4.5, "upper_mark_eV": -0.5}}, "shares_within_0.3_eV_of_the_valence_band_top_percent": {"Cl 3p": 36, "Br 4p": 31, "Cu 3d": 23, "Co 3d": 8, "the rest": 1}, "shares_within_0.3_eV_of_the_conduction_band_bottom_percent": {"Cu 3d": 50, "Cl 3p": 29, "Br 4p": 14, "Co 3d": 4, "the rest": 3}, "shares_of_the_highest_filled_state_percent": {"Cl 3p": 48, "Br 4p": 31, "Cu 3d": 14, "Co 3d": 6, "the rest": 1}, "shares_of_the_lowest_empty_state_percent": {"Cu 3d": 52, "Cl 3p": 28, "Br 4p": 15, "Co 3d": 1, "the rest": 3}, "other_spins_edge_below_the_valence_band_top_eV": 0.06, "other_spins_edge_above_the_conduction_band_bottom_eV": 3.83, "top_and_bottom_have_opposite_spins": true}, "structure": {"cell": {"a": 6.244, "b": 6.331, "c": 5.807, "alpha": 122.76, "beta": 122.63, "gamma": 88.74}, "sites": [["Cu", "1a", 0, 0, 0], ["Co", "1a", 0.7397, 0.2332, 0.4822], ["Br", "1a", 0.1208, 0.6173, 0.7757], ["Cl", "1a", 0.3536, 0.2996, 0.1858], ["Cl", "1a", 0.6771, 0.1569, 0.787], ["Cl", "1a", 0.8335, 0.8755, 0.1855]], "relaxed_in": "r²SCAN+U+rVV10 (U = 2.3 eV on Co)", "starting_structure": "a calculated one from the Open Quantum Materials Database"}, "ground_state": {"method": "r²SCAN+U+rVV10", "program": "our DFT code", "energy_above_hull_meV_per_atom": 96, "magnetic_order": "ferromagnetic", "kind_of_order_is_decided_in_this_method": false}, "notes_on_the_results": {"notes": ["The remaining notes are on the crystal's structure and ground state.", "The crystal's relaxation moved far from the starting structure.", "The magnetic order is undecided, since the lowest states are too close to rank with confidence.", "The gap depends on the order: in r²SCAN+U+rVV10 and on the same k-points, another state, with opposed spins and no net moment, has a gap that is 0.13 eV wider.", "The electrons with a U may settle in several states, and this is the lowest that a search found in this cell.", "The crystal has moments on Cu, which has no U, and in our tests on such compounds the gap in r²SCAN+U+rVV10 was typically a third of HSE06's."]}, "run_times": {"this_property": ["Our DFT code, r²SCAN+U+rVV10 single point with density of states (6 atoms, 252 k-points, 1,716-point k-mesh for the density of states, spin-polarised): 3.4 min on 16 vCPUs (Intel Xeon)."]}}